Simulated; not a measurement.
{"material": "AlN with Ca on 16.7% of the cation sites and Zr on 16.7% of the cation sites, as a (0001) film at +2% biaxial strain", "series": ["AlN with 8 X on cation sites and 8 Zr on cation sites, in a cell of 48 formula units, as a film at +2% strain: the element X changes", "AlN with 8 Ca on cation sites and 8 X on cation sites, in a cell of 48 formula units, as a film at +2% strain: the element X changes", "AlN with n Ca on cation sites and n Zr on cation sites, in a cell of 48 formula units, as a film at +2% strain: the number n changes", "AlN with 8 Ca on cation sites and 8 Zr on cation sites, in a cell of 48 formula units, as a film: the strain changes"], "method": "Plane-wave PAW DFT in our DFT code, with static nuclei, in a neutral periodic cell of 48 formula units, Al32Ca8Zr8N48. Structures were searched with the learned potential PET-MAD, which also proposed the steps, and relaxed on r²SCAN+rVV10's forces at the k-point (¼, ¼, ¼). Values in r²SCAN, PBEsol and LDA are each relaxed again in that functional, on its own lattice, and HSE06's are single points on the r²SCAN+rVV10 structures. Energies, gaps and charges are taken on four k-points that include Γ, after a search for lower electronic states, which also tries spin in the main method, and in the others if the gap is narrow. A gap is between the last filled and the first empty level there, a defect's included. The smooth cutoff is centred at 570 eV, or 510 eV in HSE06. The film is a bulk cell with no surfaces, whose plane is held at this strain from the same composition's stress-free wurtzite phase (positive is tensile). Its height is free. The cations are in one fixed quasi-random arrangement. Coordinations are Hoppe's effective ones, with their weighted bond lengths. The layered structure is the wurtzite's own cell, relaxed with each column's mean buckling held at zero, so it needn't be a minimum. Two cells' levels are lined up by the mean electrostatic potential at their N atoms. There is no vibrational, surface or interface energy.", "known_errors": ["The checks against measurements give mean differences, for r²SCAN+rVV10 unless another method is named. Our marks were set beforehand. A value's is in brackets, and changes between compositions or stresses have to be within 50% of their size, with 80% going the right way.", "The lattice constant a, against AlScN and GaScN films: 0.8% off on 13 values (mark 1%); the changes are 31% off; 9 of 9 go the right way. This met our marks.", "The ratio c/a, against AlScN, AlBN, GaScN and ZnMgO films: 0.9% off on 20 values (mark 1.5%); the changes are 33% off; 12 of 12 go the right way. This met our marks.", "The HSE06 gap, against AlScN, AlBN, AlYN and ZnMgO films: 12% off on 13 values (mark 10%); the changes are 39% off; 7 of 8 go the right way. This missed our marks.", "The dopant's share past which rock salt is lower than wurtzite, against where it first appears in films: 33% off on 4 values (mark 25%). This missed our marks. It's 49% against 35 to 40% in AlScN, 37% against 58% in ZnMgO, and 19% against 30% in AlCrN.", "Other dopants weren't checked, nor the effects of vacancies or strain.", "VASP's r²SCAN+rVV10 differs by 1% on 7 energies (of 339 meV per formula unit on average).", "In undoped crystals, on 33 energies (of 350 meV per formula unit on average), the differences from the RPA are 3% for r²SCAN+rVV10, 5% for r²SCAN, 9% for PBEsol, 6% for LDA and 4% for HSE06.", "A doped cell's stress-free phases are searched twice, the second time harder. So a lower form may remain.", "Another quasi-random arrangement of the dopants changed 36 energies between phases by 5% on average, and 27 meV per formula unit at most."], "energy_over_the_wurtzite_phase_meV_per_formula_unit": {"layered hexagonal (held flat)": {"r²SCAN+rVV10": 198.0, "r²SCAN": 207.7, "PBEsol": 158.7, "LDA": 153.5, "HSE06": 197.6, "methods_agree_on_the_sign": "yes"}}, "lowest_of_these": {"r²SCAN+rVV10": "wurtzite", "r²SCAN": "wurtzite", "PBEsol": "wurtzite", "LDA": "wurtzite", "HSE06": "wurtzite"}, "changes": {"from": "AlN with Ca on 16.7% of the cation sites and Zr on 16.7% of the cation sites, as a (0001) film at 0% biaxial strain", "the layered hexagonal (held flat) phase's energy over the wurtzite phase's, in meV per formula unit": {"r²SCAN+rVV10": -109.5, "r²SCAN": -107.7, "PBEsol": -105.5, "LDA": -107.7, "HSE06": -108.2, "methods_agree_on_the_sign": "yes"}, "the wurtzite phase's gap, in eV": {"r²SCAN+rVV10": -0.09, "r²SCAN": -0.08, "PBEsol": -0.1, "LDA": -0.11, "HSE06": -0.08, "methods_agree_on_the_sign": "yes"}, "the wurtzite phase's last filled and first empty levels, in eV": {"HSE06": [0.03, -0.05]}}, "phases": {"wurtzite": {"search": "PET-MAD relaxed 17 starts, of which 17 kept this phase, and r²SCAN+rVV10 refined 1.", "r²SCAN+rVV10": {"a_A": 3.372, "c_A": 5.035, "c_over_a": 1.493, "mean_u": 0.3999, "least_and_most_buckling_of_a_column_A": [0.13, 0.69], "volume_per_cation_site_A3": 24.79, "by_element": {"Al": {"coordination": 3.8, "bond_A": 1.925, "bader_charge_e": 2.48}, "Ca": {"coordination": 4.2, "bond_A": 2.305, "bader_charge_e": 1.44}, "Zr": {"coordination": 4.0, "bond_A": 2.082, "bader_charge_e": 2.28}, "N": {"coordination": 3.5, "bond_A": 1.964, "bader_charge_e": -2.27}}, "mean_stress_in_the_plane_GPa": 5.2}, "r²SCAN": {"a_A": 3.376, "c_A": 5.052}, "PBEsol": {"a_A": 3.376, "c_A": 5.014}, "LDA": {"a_A": 3.351, "c_A": 4.958}, "gap_eV": {"r²SCAN+rVV10": 1.82, "r²SCAN": 1.85, "PBEsol": 1.48, "LDA": 1.42, "HSE06": 2.59}}, "layered hexagonal (held flat)": {"r²SCAN+rVV10": {"a_A": 3.372, "c_A": 4.565, "c_over_a": 1.354, "mean_u": 0.5, "least_and_most_buckling_of_a_column_A": [0.0, 0.0], "volume_per_cation_site_A3": 22.47, "by_element": {"Al": {"coordination": 3.7, "bond_A": 1.903, "bader_charge_e": 2.5}, "Ca": {"coordination": 4.6, "bond_A": 2.235, "bader_charge_e": 1.39}, "Zr": {"coordination": 4.4, "bond_A": 2.083, "bader_charge_e": 2.29}, "N": {"coordination": 3.5, "bond_A": 1.953, "bader_charge_e": -2.28}}, "mean_stress_in_the_plane_GPa": -12.3}, "r²SCAN": {"a_A": 3.376, "c_A": 4.583}, "PBEsol": {"a_A": 3.376, "c_A": 4.538}, "LDA": {"a_A": 3.351, "c_A": 4.49}, "gap_eV": {"r²SCAN+rVV10": 0.95, "r²SCAN": 0.98, "PBEsol": 0.62, "LDA": 0.56, "HSE06": 1.62}, "last_filled_and_first_empty_levels'_shifts_from_the_wurtzite_phase_eV": {"HSE06": [0.42, -0.55]}}}, "r²SCAN+rVV10_structure_of_the_wurtzite_phase": {"cell_A": [[10.115, 0.0, 0.0], [0.0, 11.68, 0.0], [0.0, 0.0, 10.07]], "fractional_positions": {"Al": "0.9975 0.0125 0.0002; 0.1659 0.2404 0.0043; 0.0009 0.1564 0.2514; 0.9931 0.0086 0.5050; 0.1501 0.2580 0.5039; 0.9949 0.1725 0.7513; 0.1579 0.4125 0.7467; 0.9859 0.6738 0.2630; 0.1586 0.9316 0.2576; 0.9886 0.4968 0.5173; 0.9880 0.6706 0.7431; 0.1574 0.9207 0.7523; 0.3279 0.1655 0.2636; 0.5086 0.4058 0.2632; 0.5116 0.2486 0.5015; 0.3381 0.4963 0.0169; 0.5065 0.7385 0.9994; 0.5144 0.9235 0.2649; 0.5229 0.7523 0.5051; 0.5113 0.9003 0.7478; 0.8347 0.2435 0.9944; 0.6717 0.1568 0.2615; 0.6761 0.9967 0.5060; 0.8336 0.2437 0.5068; 0.6736 0.1651 0.7428; 0.8291 0.4105 0.7482; 0.6568 0.4929 0.9991; 0.8361 0.9247 0.2641; 0.6790 0.5003 0.5088; 0.8280 0.7558 0.5118; 0.6756 0.6636 0.7517; 0.8427 0.9301 0.7467", "Ca": "0.1593 0.4065 0.2331; 0.3432 0.9930 0.9894; 0.3424 0.9994 0.4907; 0.3264 0.1604 0.7271; 0.5064 0.4172 0.7388; 0.3385 0.6813 0.7511; 0.6685 0.0028 0.9887; 0.8211 0.7669 0.9799", "Zr": "0.9934 0.4986 0.9772; 0.1537 0.7578 0.0042; 0.1536 0.7568 0.4960; 0.5009 0.2535 0.0028; 0.3411 0.6729 0.2379; 0.3262 0.4900 0.4908; 0.8317 0.4072 0.2473; 0.6769 0.6670 0.2442", "N": "0.9959 0.0006 0.1955; 0.1628 0.2172 0.1906; 0.9935 0.1682 0.4419; 0.1390 0.4197 0.4570; 0.0053 0.0129 0.6907; 0.1331 0.2639 0.6897; 0.0009 0.1754 0.9435; 0.1759 0.4129 0.9633; 0.9738 0.5244 0.1845; 0.1495 0.7569 0.2183; 0.9797 0.6576 0.4542; 0.1352 0.9210 0.4406; 0.9933 0.5001 0.7146; 0.1334 0.7623 0.6967; 0.0046 0.6644 0.9289; 0.1422 0.9201 0.9439; 0.3386 0.9968 0.2368; 0.5059 0.2442 0.2162; 0.3269 0.2056 0.4500; 0.5228 0.4146 0.4541; 0.3344 0.9567 0.7168; 0.5247 0.2347 0.6816; 0.3283 0.1850 0.9526; 0.4931 0.4257 0.9686; 0.3588 0.4977 0.2171; 0.5124 0.7635 0.1943; 0.3455 0.6765 0.4525; 0.5362 0.9019 0.4463; 0.3040 0.4930 0.6861; 0.5365 0.7476 0.6841; 0.3330 0.6608 0.9987; 0.5137 0.8776 0.9298; 0.6732 0.0009 0.2191; 0.8357 0.2346 0.1890; 0.6756 0.1641 0.4479; 0.8346 0.4120 0.4538; 0.6744 0.0005 0.6971; 0.8345 0.2505 0.6944; 0.6756 0.1886 0.9301; 0.8165 0.4077 0.9471; 0.6594 0.4870 0.1942; 0.8410 0.7645 0.2157; 0.6764 0.6609 0.4480; 0.8391 0.9181 0.4568; 0.6996 0.5120 0.6899; 0.8326 0.7552 0.7036; 0.6469 0.6434 0.9460; 0.8596 0.9423 0.9253"}}, "run_times": ["one phase's search with PET-MAD, and its r²SCAN+rVV10 relaxations in our DFT code, 2 runs (96 atoms): 194 to 240 s each on 8 vCPUs (AMD EPYC).", "one phase's r²SCAN+rVV10 relaxations in our DFT code as a clamped film, with starts and steps from PET-MAD (96 atoms): 279 s on 8 vCPUs (Intel Xeon).", "one route's r²SCAN+rVV10 relaxations and elastic bands in our DFT code, with starts and steps from PET-MAD (96 atoms): 982 s on 8 vCPUs (AMD EPYC 9755).", "r²SCAN+rVV10 single points in our DFT code, with a search for lower electronic states and Bader charges (96 atoms): 739 s on 8 vCPUs (AMD EPYC 9755).", "the phases, bands and saddle relaxed again in r²SCAN, in our DFT code, with steps from PET-MAD (96 atoms): 452 s on 8 vCPUs (AMD EPYC 9755).", "r²SCAN single points in our DFT code, with a search for lower electronic states (96 atoms): 276 s on 8 vCPUs (AMD EPYC 9755).", "the phases, bands and saddle relaxed again in PBEsol, in our DFT code, with steps from PET-MAD (96 atoms): 533 s on 8 vCPUs (AMD EPYC 9755).", "PBEsol single points in our DFT code, with a search for lower electronic states (96 atoms): 304 s on 8 vCPUs (AMD EPYC 9755).", "the phases, bands and saddle relaxed again in LDA, in our DFT code, with steps from PET-MAD (96 atoms): 518 s on 8 vCPUs (AMD EPYC 9755).", "LDA single points in our DFT code, with a search for lower electronic states (96 atoms): 221 s on 8 vCPUs (AMD EPYC 9755).", "HSE06 single points in our DFT code, with a search for lower electronic states (96 atoms): 56 s on one H100."]}